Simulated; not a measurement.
{"formula": "PbBr2", "space_group": "Pnma", "property": "refractive index and optical absorption", "method": {"name": "r²SCAN+rVV10 by independent particles, moved to HSE06's gap, without excitons, local fields, phonons or spin–orbit coupling", "program": "dft", "known_error": "In our tests on 54 crystals with direct gaps over 1.2 eV, it missed the refractive index measured below the gap by 3% on average, while Abbe numbers were about a quarter too high, and absorption near the edge was often only half the measured."}, "notes": ["The onsets share the error of HSE06's gap. In our tests on ten halides of Tl or Pb, HSE06 without spin–orbit coupling missed the measured gap by 0.3 eV on average, either way.", "In our tests on five halides of Tl or Pb, HSE06's gap with the coupling was 0.4 to 1.0 eV narrower than the measured one.", "Coordinates of k are in the reciprocal axes of the conventional cell.", "The remaining notes are on the crystal's structure and ground state.", "Without spin–orbit coupling, the gap in r²SCAN+rVV10 of a halide of Tl or Pb is typically about 10% too narrow.", "With spin–orbit coupling a gap in r²SCAN+rVV10 is usually too narrow, so it needn't be nearer the real one than the gap without."], "caution": "Some of these results are doubtful; see the notes after them.", "structure": {"cell": {"a": 8.005, "b": 4.725, "c": 9.581}, "sites": [["Pb", "4c", 0.2344, 0.25, 0.0896], ["Br", "4c", 0.0172, 0.25, 0.8384], ["Br", "4c", 0.1419, 0.25, 0.4206]], "relaxed_in": "r²SCAN+rVV10", "starting_structure": "a calculated one from the Materials Project"}, "values": {"refractive_index_at_long_wavelengths": 2.35, "electronic_permittivity": 5.53, "refractive_index_at_589_nm": 2.47, "refractive_index_at_589_nm_by_polarisation": {"along a": 2.46, "along b": 2.51, "along c": 2.46}, "birefringence_at_long_wavelengths": 0.045, "birefringence_at_589_nm": 0.051, "abbe_number": 15, "onset_of_direct_absorption_at_1_per_μm_eV": 4.18, "onset_above_band_gap_eV": 0.12, "onset_of_direct_absorption_at_10_per_μm_eV": 4.28, "direct_absorption_at_589_nm_per_μm": 0, "efficiency_of_an_ideal_solar_cell_0.5_μm_thick_by_direct_absorption_percent": 0.0}, "measured": ["The measured optical gap is about 3.97 eV, the peak of an exciton, below 8 K, from polarised reflection spectra, on a single crystal, taken here to be of the form with space group Pnma (Iwanaga et al., Physical Review B, 2000).", "A measured optical gap includes the effect of vibrations, which usually narrow it, by as much as 1 eV in the widest gaps. The exciton's binding lowers it too, and only some calculations include that. It can lie above a calculated one where the gap is indirect or forbidden, or where it is read from a Tauc plot, which depends on the kind of transition that is assumed.", "Measured: refractive index 2.53 (white light)."], "ground_state": {"method": "r²SCAN+rVV10", "program": "dft", "energy_above_hull_meV_per_atom": 0, "magnetic_order": "none"}, "notes_on_the_results": {"notes": ["Every transition is moved up by 0.52 eV, which makes the least direct gap 4.18 eV, as in HSE06. The band gap in HSE06 is 4.06 eV, and without phonons nothing is absorbed between the two.", "The transition across r²SCAN+rVV10's least direct gap, at a point near k = (0.37, 0, 0.37), is allowed: its Kane energy 2|p|²/m is 1.39 eV, as a mean over polarisations (2.4 along a, 0.00 along b and 1.8 along c). Another strong transition lies only 0.09 eV higher, and isn't counted.", "Up to 11 eV, the mean ε₂, smoothed by 0.1 eV, has a peak of 13 at 5.8 eV.", "Spin–orbit coupling, which is left out, narrows the least direct gap by 0.68 eV, and may move the onsets by as much."]}, "run_times": {"this_property": ["HSE06 single point with band energies (12 atoms, 16 k-points, bands at 11 k-points): 29 s on 16 vCPUs (AMD EPYC).", "r²SCAN+rVV10 single point with independent-particle optics, 2 runs (12 atoms, 54 k-points): 28 s (1 k-point for the optics, 31 empty bands) and 3.8 min (64 empty bands, k·p interpolation between the k-points) on 4 vCPUs (AMD EPYC).", "Together these used 25 vCPU-minutes."]}}